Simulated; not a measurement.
{"reaction": "Sn(CH2SiMe3)Cl3 → SnCl3 + CH2SiMe3", "what": "Loss of CH2SiMe3 from trichloro(trimethylsilylmethyl)tin as a radical, in the gas", "ligands": {"CH2SiMe3": "trimethylsilylmethyl"}, "about": "Each species is calculated as one uncharged molecule in vacuum, in its lowest form found, whatever its form in a real solid, liquid or vapour. Molecules are chosen to fill series, and some have never been made.", "series": ["Loss of CH2SiMe3 from M(CH2SiMe3)Cl3 as a radical, in the gas", "Loss of X from SnCl3X as a radical, in the gas"], "method": {"program": "The DFT code, in Gaussian basis sets, with all electrons and scalar relativity (X2C).", "structures": "Shapes, conformers and spins were searched with the learned potential OrbMol-v2. The lowest few of each spin were then relaxed in PBE0-D3(BJ), which also gave the harmonic vibrations. That used x2c-TZVPPall on C and H, and the energies' basis on other atoms.", "energies": "Single points on those structures, each with a search for lower electronic states, in x2c-TZVPPall (quadruple zeta from K on) with added diffuse functions, and with no counterpoise correction. Open shells are unrestricted, and so is a singlet where that lowers it. Each species has the spin that is lowest in ωB97M-V, which is the main method. ωB97M(2) is a double hybrid.", "CCSD(T)": "On restricted Hartree–Fock orbitals, in x2c-TZVPPall, plus MP2's change on going to x2c-QZVPPall with added diffuse functions. Hf to Hg instead have cc-pwCVTZ-PP and cc-pwCVQZ-PP, with core potentials. The valence is correlated, with any shells just under it, and the rest is frozen. It isn't extrapolated to a complete basis.", "thermal_terms": "An ideal gas at 1 bar, of rigid rotors with PBE0-D3(BJ)'s unscaled harmonic vibrations. The entropy of modes under about 100 cm⁻¹ is damped by Grimme's formula. Only one conformer counts, so entropies and free energies of floppy molecules are rough. All the methods share these terms, and the spin–orbit shift.", "charges_and_bond_orders": "Intrinsic charges and spin populations come from the DFT code's own form of intrinsic atomic orbitals, and bond orders are Wiberg–Mayer indices in similar orbitals.", "spin_orbit_coupling": "Its shift is that of self-consistent two-component PBE0, in a triple-zeta basis with spin–orbit core potentials on heavy atoms. A light degenerate radical has its first-order lowering instead, and a free F, Cl or Br atom has its hydride's shift plus that lowering (an atom's from the DFT code's built-in PBE atom)."}, "check_against_measurements": "On 36 measured main-group bond enthalpies (nearly all to H, halogens or alkyls, and none of them to Ga or In), ωB97M-V is off by a mean of 10 kJ/mol (3.1%), and passes the marks that were set beforehand. Its changes between like molecules are 18% off, and 40 of the 40 clear ones have the right sign. The other methods' mean errors are PBE0-D3(BJ) 4.7% on 39, r²SCAN-D4 5.4% on 39, ωB97M(2) 3.3%, CCSD(T) 3.3% on 38. Cases that the two ωB97M functionals were probably fitted to don't count for those.", "check_of_the_search": "Of 139 random reactions that were searched again, with 2.5 times the effort and other random starts, 0 of 263 species and 2 of 32 saddles came out over 4 kJ/mol lower. The largest fall in a barrier was 41 kJ/mol (13%). The reaction enthalpies moved by a mean of 0.1 kJ/mol (0.04%). That leaves out 1 whose repeat hadn't ended.", "products_less_reactants": {"enthalpy_at_298_K_kJ_per_mol": {"ωB97M-V": 295.3, "PBE0-D3(BJ)": 284.6, "r²SCAN-D4": 264.0, "ωB97M(2)": 303.6, "CCSD(T)": 300.4}, "agreement": "The 5 values agree on its sign. They span 40 kJ/mol, or 13% of ωB97M-V's.", "its_parts_kJ_per_mol": {"ωB97M-V electronic energy": 306.9, "spin–orbit shift": 0.0, "PBE0-D3(BJ) zero-point energy": -13.3, "heating to 298 K": 1.8}, "PBE0-D3(BJ)_entropy_at_298_K_J_per_mol_K": 200, "ωB97M-V_Gibbs_energy_at_1_bar_kJ_per_mol": {"298 K": 236, "500 K": 193, "700 K": 151}, "D3(BJ)_dispersion's_part_of_PBE0's_value_kJ_per_mol": 20.6}, "the_broken_bond_in_PBE0-D3(BJ)": {"ligand": "CH2SiMe3", "distances_Å": {"Sn–C": 2.111}, "bond_order": 0.87, "relaxed_force_constant_N_per_m": 220, "ligand's_intrinsic_charge_e": -0.16, "ligand's_Bader_charge_e": -0.21, "electronic_energy_to_part_the_unrelaxed_fragments_kJ_per_mol": 327, "their_relaxation_afterwards_kJ_per_mol": {"the rest": -1, "the ligand": -31}}, "ceilings_on_the_rate": {"method": "A rough ceiling, as no path was searched: the equilibrium constant, times the rate at which the two products would rejoin if every collision of hard spheres 5 Å across did so, and at most kT/h. A barrier to rejoining, a change of spin or the need to line up makes the real rate lower, perhaps by powers of ten. It's the forward rate alone, in the high-pressure limit, so a small molecule at a reactor's pressure can be far slower, and a surface far faster. The rates aren't checked against measurements, and an error of 10 kJ/mol changes one 8-fold at 300 °C. The methods share their entropies, whose error can be tenfold too, and isn't in the spread.", "200 °C": {"log10_of_the_rate_per_s": {"ωB97M-V": -12.3, "PBE0-D3(BJ)": -11.1, "r²SCAN-D4": -8.8, "ωB97M(2)": -13.2, "CCSD(T)": -12.8}, "spread_across_methods_in_powers_of_ten": 4.4, "in_ωB97M-V": {"set_by": "the products' parting", "ΔH_kJ_per_mol": 294, "log10_of_the_prefactor_of_exp(−ΔH/RT)_per_s": 20.2}}, "300 °C": {"log10_of_the_rate_per_s": {"ωB97M-V": -6.5, "PBE0-D3(BJ)": -5.6, "r²SCAN-D4": -3.7, "ωB97M(2)": -7.3, "CCSD(T)": -7.0}, "spread_across_methods_in_powers_of_ten": 3.6, "in_ωB97M-V": {"set_by": "the products' parting", "ΔH_kJ_per_mol": 293, "log10_of_the_prefactor_of_exp(−ΔH/RT)_per_s": 20.2}}, "400 °C": {"log10_of_the_rate_per_s": {"ωB97M-V": -2.5, "PBE0-D3(BJ)": -1.7, "r²SCAN-D4": -0.1, "ωB97M(2)": -3.2, "CCSD(T)": -2.9}, "spread_across_methods_in_powers_of_ten": 3.1, "in_ωB97M-V": {"set_by": "the products' parting", "ΔH_kJ_per_mol": 292, "log10_of_the_prefactor_of_exp(−ΔH/RT)_per_s": 20.2}}}, "species": [{"species": "Sn(CH2SiMe3)Cl3", "name": "trichloro(trimethylsilylmethyl)tin", "formula": "C4H11Cl3SiSn", "spin": "singlet", "starts_relaxed": {"by the learned potential": 24, "by DFT, until clearly higher": 3}, "in_PBE0-D3(BJ)": {"bonds_to_the_centre": [{"ligand": "CH2SiMe3", "count": 1, "distances_Å": {"Sn–C": 2.111}, "bond_order": 0.87, "relaxed_force_constant_N_per_m": 220, "ligand's_intrinsic_charge_e": -0.16}, {"ligand": "Cl", "count": 3, "distances_Å": {"Sn–Cl": 2.316}, "bond_order": 0.83, "relaxed_force_constant_N_per_m": 226, "ligand's_intrinsic_charge_e": -0.36}], "angles_degrees": {"C–Sn–Cl": [111, 113, 114], "Cl–Sn–Cl": [105, 106]}, "centre's_charge_e": {"intrinsic": 1.27, "Bader": 1.92}, "dipole_moment_D": 4.22, "highest_filled_level_eV": -8.52, "orbital_gap_eV": 6.58, "zero_point_energy_kJ_per_mol": 371.8, "entropy_at_298_K_J_per_mol_K": 536, "strongest_harmonic_infrared_bands_[cm⁻¹,km/mol]": [[378, 133], [859, 177], [867, 158], [1034, 52], [1279, 76]], "atoms_Å": "Sn 0.000 0.000 0.000; C 3.540 0.412 -0.858; Si 3.065 -1.357 -0.485; C 4.413 -2.199 0.502; C 2.718 -2.302 -2.058; C 1.500 -1.366 0.583; H 3.644 1.001 0.056; H 4.495 0.445 -1.387; H 2.799 0.905 -1.492; H 4.625 -1.659 1.427; H 4.135 -3.222 0.764; H 5.339 -2.243 -0.078; H 1.909 -1.842 -2.628; H 3.606 -2.323 -2.694; H 2.439 -3.336 -1.843; H 1.727 -1.082 1.614; H 1.025 -2.350 0.601; Cl -2.110 -0.574 0.763; Cl 0.431 2.122 0.822; Cl -0.226 0.246 -2.295"}}, {"species": "SnCl3", "name": "tin trichloride", "formula": "Cl3Sn", "spin": "doublet", "⟨S²⟩_in_ωB97M-V": 0.755, "starts_relaxed": {"by the learned potential": 16, "by DFT, until clearly higher": 3}, "in_PBE0-D3(BJ)": {"bonds_to_the_centre": [{"ligand": "Cl", "count": 3, "distances_Å": {"Sn–Cl": 2.331}, "bond_order": 0.89, "relaxed_force_constant_N_per_m": 207, "ligand's_intrinsic_charge_e": -0.33}], "angles_degrees": {"Cl–Sn–Cl": [108]}, "centre's_charge_e": {"intrinsic": 1.0, "Bader": 1.58}, "centre's_intrinsic_spin_population": 0.59, "dipole_moment_D": 1.97, "highest_filled_level_eV": -7.72, "orbital_gap_eV": 2.65, "zero_point_energy_kJ_per_mol": 8.3, "entropy_at_298_K_J_per_mol_K": 348, "strongest_harmonic_infrared_bands_[cm⁻¹,km/mol]": [[118, 6], [345, 10], [366, 146]], "atoms_Å": "Sn 0.000 0.000 0.000; Cl -1.473 1.237 1.317; Cl 0.089 1.012 -2.099; Cl 2.119 0.175 0.958"}}, {"species": "CH2SiMe3", "name": "trimethylsilylmethyl radical", "formula": "C4H11Si", "smiles": "[CH2][Si](C)(C)C", "spin": "doublet", "⟨S²⟩_in_ωB97M-V": 0.753}], "run_times": ["search over shapes, conformers and spins, with the learned potential OrbMol-v2, 3 runs (4 to 20 atoms): 23 to 142 s each on 4 vCPUs (AMD EPYC).", "PBE0-D3(BJ) relaxations and vibrations, in the DFT code (20 atoms): 508 s on 8 vCPUs (AMD EPYC).", "single points in four functionals, with PBE0's charges and bond orders, in the DFT code (20 atoms): 204 s on 8 vCPUs (AMD EPYC).", "PBE0-D3(BJ) relaxations and vibrations, in the DFT code, 2 runs (4 to 16 atoms): 125 to 277 s each on 4 vCPUs (AMD EPYC).", "single points in four functionals, with PBE0's charges and bond orders, in the DFT code, 2 runs (4 to 16 atoms): 46 to 114 s each on 4 vCPUs (AMD EPYC).", "PBE0 single points without and with spin–orbit coupling, in the DFT code (20 atoms): 36 s on 8 vCPUs (AMD EPYC).", "CCSD(T) in a triple-zeta basis, and MP2 in a quadruple-zeta one, in the DFT code (20 atoms): 518 s on 32 vCPUs (AMD EPYC).", "PBE0 single points without and with spin–orbit coupling, in the DFT code, 2 runs (4 to 16 atoms): 43 to 94 s each on 4 vCPUs (AMD EPYC).", "CCSD(T) in a triple-zeta basis, and MP2 in a quadruple-zeta one, in the DFT code (4 atoms): 57 s on 8 vCPUs (AMD EPYC).", "CCSD(T) in a triple-zeta basis, and MP2 in a quadruple-zeta one, in the DFT code (16 atoms): 222 s on 16 vCPUs (AMD EPYC).", "PBE0-D3(BJ) single points of the two unrelaxed fragments, in the DFT code (4 atoms): 9 s on 8 vCPUs (AMD EPYC)."]}